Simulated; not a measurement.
{"material": "amorphous SiO₂/largely crystalline HfO₂ with an oxide layer of 75% Ca and 25% V", "family": "dipole layers between amorphous silica and largely crystalline hafnia", "design": {"dopant": "Ca", "codopant": "V", "share": 25}, "added_cations_1e14_per_cm2": {"Ca": 5.44, "V": 1.81}, "method": "Learned potentials made this structure. NEP89 quenched the two films, and PET-MAD relaxed them, and then, with every mass set to 25 u, melted the middle of the stack at 5000 K, held it at 3200 K for 4.5 ps, cooled it to 1400 K in 9 ps and then to 100 K, and relaxed it. r²SCAN at 500 eV (PAW, Γ point, dipole correction) then relaxed it for up to 12 steps, towards 0.12 eV/Å. Atoms tagged 0 stayed where the potentials put them, and those tagged 2 moved as one body. The undoped stacks' and crystalline oxides' values were calculated beforehand in the DFT code, with the same PAW files. A threshold shift is the vacuum step of a blank, which is the same stack with a layer of HfO₂, less this stack's.", "check_against_measurements": "This method missed its check: for six elements, differences between mean shifts were 0.32 V off, where 0.25 was allowed and predicting no change gives 0.44. That supports a large change's direction, and not its size. The other quantities are unchecked. No measured shift was compared for Ca. No measured shift was compared for V.", "limits": "There is no silicon channel, gate metal or fixed charge, and the layer was put at the interface by hand. The potentials have no explicit long-range electrostatics. PET-MAD's energies favour large dipoles more than r²SCAN's do, so it probably exaggerates differences between layers. The slab's free faces can set its gap. The melt's height is fixed by an assumed volume for each oxide, which the added thickness mostly repeats.", "note": "This is one small glass. Its step scatters from glass to glass by 0.6 to 1.2 V, depending on the layer, so only the mean of many is a prediction. A state's shares are as the DFT code divides it among the atoms, and another division would give other shares.", "zero_of_the_shifts": "The blank only adds HfO₂ to HfO₂, which should shift nothing, yet its vacuum step lies 0.26 ± 0.05 V from that of the stack with no layer, for an unknown cause. So the zero of these shifts is unsure by about that much, and those from the blank were mostly more negative than the measured ones.", "threshold_shift_of_all_cells_V": {"mean": -0.585, "standard_error": 0.078, "cells": 127, "mean_from_the_stack_with_no_layer": -0.326}, "r2SCAN": {"vacuum_step_hafnia_less_silica_eV": -0.161, "slab_gap_eV": 2.522, "highest_filled_state_shares": {"O": 0.94, "Si": 0.0, "Hf": 0.04, "Ca": 0.01, "V": 0.0}, "lowest_empty_state_shares": {"O": 0.27, "Si": 0.0, "Hf": 0.03, "Ca": 0.01, "V": 0.68}, "threshold_shift_V": -0.573, "largest_force_left_eV_per_angstrom": 0.109, "dopants": {"Ca": {"effective_coordination_number": 4.73, "oxygen_bond_angstrom": 2.35, "share_of_its_oxygens_on_Si": 0.54, "share_of_its_oxygens_on_Hf": 0.42}, "V": {"effective_coordination_number": 3.83, "oxygen_bond_angstrom": 1.709, "share_of_its_oxygens_on_Si": 0.0, "share_of_its_oxygens_on_Hf": 0.62}}, "Si_O_Si_bridges": 44, "oxygens_on_one_Si": 8, "O_O_bonds": 0}, "structure_from_the_learned_potentials": {"cell_angstrom": [10.5, 10.5, 29.0], "elements": "O O Si O O O O O O O Si O O O Si Si O O Si Si O O Si Si O O Si O Si Si O Si Si Si Si Si O Si Si O Si O Si O O O O O Si O O O O O O Si O O O O O O O Si O O Si O O O O O O Hf Hf Hf O O O Hf O O O O O Hf O O O Hf Hf Hf O O O Hf O O O O O Hf O O O O O O O Hf O O O O Hf O Hf O O Hf Hf O O O Hf O O O O O Hf O Hf Hf Hf Hf O Hf O O O Hf O Hf Ca Ca Ca O V O O Ca O O Ca O O O O O Ca V O", "tags": "1010001011010010111101101000001110001111111110101111000010000010000101112211222121112211111212222121121221212212111112122111222222211112111222211111111111111111111", "positions_angstrom": [[8.304, 8.752, 10.047], [10.096, 2.97, 6.133], [0.982, 9.61, 11.469], [10.276, 7.886, 8.256], [8.275, 9.634, 7.613], [0.673, 5.413, 7.375], [8.627, 5.104, 10.317], [6.567, 9.819, 5.468], [1.185, 6.359, 9.851], [0.704, 0.177, 12.662], [7.968, 6.648, 6.482], [6.486, 3.88, 10.925], [10.433, 0.871, 7.678], [6.603, 4.826, 8.474], [6.114, 6.909, 11.843], [10.237, 1.318, 6.123], [7.393, 3.809, 13.571], [1.272, 0.207, 15.419], [7.876, 9.983, 13.966], [1.726, 5.107, 10.765], [8.426, 7.992, 5.626], [3.165, 2.26, 11.123], [6.184, 3.979, 12.531], [3.906, 7.888, 8.032], [2.274, 5.246, 12.264], [9.047, 0.356, 5.499], [1.273, 0.52, 8.509], [5.052, 3.951, 6.653], [8.095, 9.594, 6.0], [8.754, 8.41, 8.565], [8.936, 2.4, 10.782], [4.018, 9.095, 11.129], [3.038, 2.783, 9.608], [2.573, 0.771, 5.969], [4.541, 2.48, 7.103], [5.128, 10.182, 6.133], [4.563, 0.125, 11.601], [0.196, 0.38, 14.294], [8.668, 8.514, 11.589], [7.71, 7.31, 12.248], [7.056, 5.083, 9.96], [5.008, 8.073, 11.98], [4.0, 1.571, 12.333], [2.78, 4.369, 9.719], [7.302, 1.004, 13.907], [2.347, 10.496, 7.404], [9.409, 9.86, 14.484], [4.578, 6.407, 7.883], [9.544, 3.712, 10.163], [0.461, 4.035, 10.935], [6.283, 6.46, 10.325], [10.287, 8.459, 11.673], [7.896, 7.128, 8.051], [5.435, 1.147, 6.815], [3.135, 2.264, 6.307], [9.962, 4.317, 7.095], [3.087, 1.622, 13.594], [4.354, 2.448, 8.71], [2.32, 7.533, 7.793], [6.473, 6.124, 6.125], [8.878, 5.3, 6.372], [1.109, 0.936, 5.288], [4.086, 8.624, 9.551], [0.96, 6.769, 8.269], [9.624, 3.639, 8.542], [4.681, 8.892, 7.018], [5.628, 5.337, 7.276], [1.788, 1.982, 8.992], [3.78, 10.468, 5.209], [2.478, 8.963, 11.651], [5.317, 2.575, 12.599], [0.971, 10.162, 9.894], [5.709, 5.646, 21.78], [6.963, 2.144, 23.362], [8.664, 3.94, 18.234], [5.598, 2.066, 19.666], [8.432, 5.648, 21.967], [5.709, 2.145, 21.779], [5.671, 0.395, 23.736], [3.446, 7.301, 18.204], [5.67, 7.401, 23.736], [7.695, 6.951, 16.681], [9.732, 0.371, 20.153], [1.843, 3.804, 19.992], [0.417, 3.897, 23.728], [9.548, 7.396, 22.254], [10.1, 6.306, 15.038], [2.418, 5.527, 18.235], [5.215, 5.907, 17.948], [0.661, 2.086, 19.566], [8.491, 0.334, 18.252], [6.966, 9.143, 23.362], [6.984, 0.576, 19.55], [3.184, 2.147, 21.976], [5.712, 9.142, 21.778], [9.546, 3.896, 22.254], [0.417, 0.396, 23.729], [7.01, 3.45, 19.239], [8.433, 9.146, 21.968], [4.582, 3.977, 20.07], [3.449, 7.411, 16.235], [4.296, 7.399, 22.266], [6.976, 7.606, 19.881], [8.113, 7.395, 23.784], [2.858, 3.897, 23.788], [4.415, 2.081, 18.094], [5.67, 3.899, 23.737], [9.75, 9.185, 18.114], [8.111, 3.896, 23.78], [1.708, 9.145, 23.361], [9.578, 2.108, 18.31], [0.416, 7.396, 23.729], [4.532, 7.275, 20.08], [10.008, 1.911, 14.232], [6.119, 5.688, 19.775], [7.154, 9.21, 17.964], [8.176, 2.463, 15.07], [0.46, 5.64, 21.772], [9.836, 4.029, 19.989], [1.71, 5.644, 23.36], [6.965, 5.646, 23.361], [1.647, 0.282, 19.206], [4.538, 0.352, 20.244], [4.44, 9.114, 18.067], [9.547, 0.397, 22.256], [3.181, 9.149, 21.976], [2.857, 0.397, 23.791], [3.182, 5.648, 21.974], [0.456, 2.144, 21.774], [8.113, 0.395, 23.783], [4.298, 0.397, 22.267], [9.868, 7.313, 20.079], [8.394, 7.563, 18.384], [0.533, 9.211, 19.686], [5.75, 9.28, 19.592], [4.298, 3.899, 22.264], [1.715, 2.515, 17.827], [3.178, 3.678, 18.394], [4.111, 4.169, 16.302], [0.458, 9.142, 21.774], [8.43, 2.146, 21.967], [1.71, 2.146, 23.36], [2.856, 7.397, 23.789], [0.824, 5.631, 19.63], [2.686, 0.581, 17.135], [7.266, 1.369, 11.535], [7.885, 6.532, 14.602], [7.94, 1.204, 16.538], [0.118, 5.111, 16.032], [10.314, 5.539, 17.801], [7.933, 5.65, 18.94], [5.784, 8.286, 16.294], [6.939, 3.867, 16.421], [1.778, 7.676, 19.29], [3.209, 5.965, 14.576], [1.505, 4.522, 15.271], [5.662, 5.564, 12.689], [8.054, 9.833, 12.285], [6.977, 8.804, 14.508], [5.609, 6.027, 15.173], [1.389, 3.088, 13.208], [5.585, 4.945, 16.454], [9.398, 3.866, 16.09]]}, "structure_after_r2SCAN": {"cell_angstrom": [10.5, 10.5, 29.0], "elements": "O O Si O O O O O O O Si O O O Si Si O O Si Si O O Si Si O O Si O Si Si O Si Si Si Si Si O Si Si O Si O Si O O O O O Si O O O O O O Si O O O O O O O Si O O Si O O O O O O Hf Hf Hf O O O Hf O O O O O Hf O O O Hf Hf Hf O O O Hf O O O O O Hf O O O O O O O Hf O O O O Hf O Hf O O Hf Hf O O O Hf O O O O O Hf O Hf Hf Hf Hf O Hf O O O Hf O Hf Ca Ca Ca O V O O Ca O O Ca O O O O O Ca V O", "tags": "1010001011010010111101101000001110001111111110101111000010000010000101112211222121112211111212222121121221212212111112122111222222211112111222211111111111111111111", "positions_angstrom": [[8.304, 8.769, 10.026], [10.096, 2.97, 6.133], [0.973, 9.632, 11.452], [10.276, 7.886, 8.256], [8.275, 9.634, 7.613], [0.673, 5.413, 7.375], [8.64, 5.14, 10.301], [6.567, 9.819, 5.468], [1.175, 6.368, 9.844], [0.669, 0.217, 12.608], [7.968, 6.648, 6.482], [6.47, 3.925, 10.857], [10.433, 0.871, 7.678], [6.603, 4.826, 8.474], [6.111, 6.973, 11.778], [10.237, 1.318, 6.123], [7.368, 3.918, 13.465], [1.231, 0.223, 15.329], [7.817, 10.066, 13.862], [1.72, 5.111, 10.742], [8.426, 7.992, 5.626], [3.126, 2.286, 11.111], [6.145, 4.043, 12.449], [3.906, 7.888, 8.032], [2.29, 5.268, 12.222], [9.047, 0.356, 5.499], [1.273, 0.52, 8.509], [5.052, 3.951, 6.653], [8.095, 9.594, 6.0], [8.754, 8.41, 8.565], [8.911, 2.427, 10.764], [4.008, 9.146, 11.095], [3.026, 2.794, 9.594], [2.573, 0.771, 5.969], [4.541, 2.48, 7.103], [5.128, 10.182, 6.133], [4.549, 0.178, 11.535], [0.139, 0.421, 14.234], [8.675, 8.554, 11.566], [7.706, 7.35, 12.198], [7.071, 5.136, 9.939], [5.012, 8.136, 11.92], [3.989, 1.609, 12.306], [2.762, 4.378, 9.681], [7.264, 1.09, 13.747], [2.347, 10.496, 7.404], [9.336, 9.926, 14.418], [4.578, 6.407, 7.883], [9.537, 3.732, 10.164], [0.458, 4.047, 10.919], [6.315, 6.534, 10.26], [10.29, 8.475, 11.651], [7.896, 7.128, 8.051], [5.435, 1.147, 6.815], [3.135, 2.264, 6.307], [9.962, 4.317, 7.095], [3.098, 1.626, 13.579], [4.354, 2.448, 8.71], [2.32, 7.533, 7.793], [6.473, 6.124, 6.125], [8.878, 5.3, 6.372], [1.109, 0.936, 5.288], [4.074, 8.656, 9.523], [0.96, 6.769, 8.269], [9.624, 3.639, 8.542], [4.681, 8.892, 7.018], [5.628, 5.337, 7.276], [1.788, 1.988, 8.967], [3.78, 10.468, 5.209], [2.477, 9.002, 11.626], [5.282, 2.642, 12.527], [0.969, 10.163, 9.873], [5.572, 5.747, 21.558], [6.827, 2.245, 23.14], [8.533, 4.056, 18.064], [5.468, 2.177, 19.455], [8.296, 5.749, 21.745], [5.573, 2.246, 21.557], [5.535, 0.496, 23.514], [3.32, 7.395, 17.998], [5.534, 7.502, 23.514], [7.57, 7.012, 16.517], [9.6, 0.464, 19.926], [1.721, 3.91, 19.766], [0.28, 3.998, 23.506], [9.412, 7.497, 22.032], [10.069, 6.414, 14.851], [2.279, 5.626, 17.988], [5.09, 5.99, 17.736], [0.547, 2.186, 19.348], [8.379, 0.43, 18.075], [6.83, 9.244, 23.14], [6.852, 0.692, 19.34], [3.048, 2.248, 21.754], [5.576, 9.242, 21.556], [9.41, 3.997, 22.032], [0.281, 0.497, 23.507], [6.885, 3.556, 19.032], [8.297, 9.246, 21.746], [4.441, 4.074, 19.844], [3.352, 7.503, 16.033], [4.16, 7.5, 22.044], [6.837, 7.712, 19.679], [7.977, 7.495, 23.562], [2.722, 3.997, 23.566], [4.32, 2.206, 17.854], [5.534, 4.0, 23.515], [9.635, 9.284, 17.9], [7.975, 3.997, 23.558], [1.572, 9.246, 23.139], [9.455, 2.223, 18.111], [0.28, 7.497, 23.507], [4.394, 7.359, 19.851], [9.984, 1.959, 14.162], [5.99, 5.8, 19.572], [7.038, 9.312, 17.773], [8.127, 2.546, 14.931], [0.323, 5.741, 21.55], [9.717, 4.14, 19.779], [1.574, 5.745, 23.138], [6.829, 5.747, 23.139], [1.536, 0.38, 19.038], [4.405, 0.463, 20.01], [4.312, 9.218, 17.857], [9.411, 0.498, 22.034], [3.045, 9.25, 21.754], [2.721, 0.498, 23.569], [3.046, 5.749, 21.752], [0.32, 2.245, 21.552], [7.977, 0.496, 23.561], [4.161, 0.498, 22.045], [9.743, 7.421, 19.864], [8.277, 7.673, 18.205], [0.41, 9.311, 19.475], [5.626, 9.399, 19.379], [4.162, 4.0, 22.042], [1.612, 2.588, 17.62], [3.055, 3.78, 18.17], [4.005, 4.272, 16.072], [0.322, 9.242, 21.552], [8.293, 2.246, 21.745], [1.574, 2.247, 23.138], [2.72, 7.497, 23.567], [0.714, 5.743, 19.431], [2.676, 0.638, 17.017], [7.198, 1.418, 11.43], [7.833, 6.548, 14.492], [7.811, 1.307, 16.369], [0.046, 5.23, 15.877], [10.191, 5.682, 17.609], [7.82, 5.757, 18.775], [5.672, 8.366, 16.108], [6.829, 3.946, 16.217], [1.649, 7.768, 19.075], [3.128, 6.038, 14.422], [1.426, 4.589, 15.142], [5.612, 5.62, 12.561], [8.053, 9.893, 12.195], [6.895, 8.887, 14.352], [5.521, 6.121, 14.986], [1.392, 3.097, 13.239], [5.484, 5.031, 16.259], [9.306, 4.007, 15.895]]}, "run_times": ["melt and quench of 2 cells with the learned potential PET-MAD, 64 runs (163 atoms): 2,409 to 5,309 s each on 4 vCPUs (AMD EPYC, Intel Xeon).", "r²SCAN relaxation, 127 runs (163 atoms): 123 to 1,104 s each on 16 vCPUs (AMD EPYC, Intel Xeon).", "HSE06 single point, 4 runs (163 atoms): 705 to 958 s each on 16 vCPUs (AMD EPYC, Intel Xeon)."]}